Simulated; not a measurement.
{"formula": "TiCuAuAl", "space_group": "F-43m", "property": "orbital make-up of the electronic states", "method": {"name": "r²SCAN, with Löwdin's projections of the states", "program": "our DFT code", "known_error": "In our tests on 61 crystals, our DFT code and VASP agreed within 0.05 eV on a centre and 1 point on a share nine times in ten, but another choice of orbitals often changes a share by 10 to 60% of itself, and typically moves a centre by 0.1 eV, or by 0.3 for an early metal's d and 0.7 for a metal's p."}, "notes": ["Our DFT code projects the states on free atoms' orbitals, made orthogonal by Löwdin's method, and our own script averages over energy, so counts and shares are approximate.", "A shell's centre is the mean energy of the middle 80% of its filled states, over all its element's atoms, and its marks are the means around their 10% and 90% points. Its count includes its share of the bonds, so a formally empty shell has one too.", "Energies are from the Fermi level, and states are counted down to −12 eV, or −17 for Ti 3d and Al 3p. A shell may have gaps between its marks, so its centre is a mean and needn't be a level. Weight in a distant band can pull a mark far out, and the centre too.", "Densities of states are of both spins, and are converged to about 5%, except beside narrow peaks and in dips. Those at the Fermi level are averaged over about 0.1 eV, so beside a steep edge they take in its tail.", "The rest of the states lies in shells that aren't named, such as most elements' outer s, or in no orbital, as between the atoms. Most metals' empty p shells aren't projected on, so their neighbours' counts and shares take in part of that weight.", "These states are calculated without spin–orbit coupling, which would split Au 5d."], "values": {"filled_shells": {"Ti 3d": {"electrons_per_atom": 3.0, "centre_eV": -2.45, "lower_mark_eV": -6.5, "upper_mark_eV": -0.4}, "Cu 3d": {"electrons_per_atom": 9.7, "centre_eV": -3.72, "lower_mark_eV": -4.5, "upper_mark_eV": -2.8}, "Au 5d": {"electrons_per_atom": 9.5, "centre_eV": -6.28, "lower_mark_eV": -7.2, "upper_mark_eV": -4.4}, "Al 3p": {"electrons_per_atom": 2.8, "centre_eV": -4.03, "lower_mark_eV": -7.5, "upper_mark_eV": -1.1}}, "states_at_the_fermi_level_per_eV_per_atom": 0.46, "mean_states_per_eV_per_atom_in_ranges_from_the_fermi_level": {"−1.5 to 0 eV": 0.41, "−0.3 to 0 eV": 0.34, "0 to 0.3 eV": 0.58, "0 to 1.5 eV": 1.0}, "shares_at_the_fermi_level_percent": {"Ti 3d": 65, "Al 3p": 11, "Au 5d": 7, "Cu 3d": 3, "the rest": 13}, "states_at_the_fermi_level_per_eV_per_atom_of_its_element": {"Ti 3d": 1.19, "Cu 3d": 0.054, "Au 5d": 0.13, "Al 3p": 0.2}}, "structure": {"cell": {"a": 6.219}, "sites": [["Ti", "4a", 0, 0, 0], ["Cu", "4c", 0.25, 0.25, 0.25], ["Au", "4d", 0.75, 0.75, 0.75], ["Al", "4b", 0.5, 0.5, 0.5]], "relaxed_in": "r²SCAN", "starting_structure": "a calculated one from the Open Quantum Materials Database"}, "ground_state": {"method": "r²SCAN", "program": "our DFT code", "energy_above_hull_meV_per_atom": 46, "magnetic_order": "none"}, "notes_on_the_results": {"notes": ["Within 1.5 eV of the Fermi level the density of states, per eV and atom and averaged over about 0.1 eV, is highest (2.09) at +0.70 eV. It stays above half of that from +0.38 to +0.88 eV. Within 1.5 eV of the Fermi level it is lowest (0.22) at −0.50 eV."]}, "run_times": {"this_property": ["Our DFT code, r²SCAN single point with density of states (4 atoms, 10×10×10 k-mesh, 18×18×18 k-mesh for the density of states): 15 s on 4 vCPUs (AMD EPYC)."]}}